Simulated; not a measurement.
{"formula": "C12H23PSe", "space_group": "P-1", "property": "orbital make-up of the electronic states", "method": {"name": "r²SCAN+rVV10, with Löwdin's projections of the states", "program": "our DFT code", "known_error": "In our tests on 61 crystals, our DFT code and VASP agreed within 0.05 eV on a centre and 1 point on a share nine times in ten, but another choice of orbitals often changes a share by 10 to 60% of itself, and typically moves a centre by 0.1 eV, or by 0.3 for an early metal's d and 0.7 for a metal's p."}, "notes": ["Our DFT code projects the states on free atoms' orbitals, made orthogonal by Löwdin's method, and our own script averages over energy, so counts and shares are approximate.", "A shell's centre is the mean energy of the middle 80% of its filled states, over all its element's atoms, and its marks are the means around their 10% and 90% points. Its count includes its share of the bonds, so a formally empty shell has one too.", "Energies are from the valence-band top, and states are counted down to −12 eV, or −17 for C 2p, P 3p and Se 4p. A shell may have gaps between its marks, so its centre is a mean and needn't be a level. Weight in a distant band can pull a mark far out, and the centre too.", "The shares of the highest filled and the lowest empty state are means over any states that are degenerate with them. Those within 0.3 eV can differ, since a flatter band nearby can outweigh that state.", "The rest of the states lies in shells that aren't named, such as most elements' outer s, or in no orbital, as between the atoms.", "These states are calculated without spin–orbit coupling, which would split Se 4p.", "The remaining notes are on the crystal's structure and ground state.", "In a crystal of molecules, the gap in r²SCAN+rVV10 was typically 35 to 45% narrower than by G₀W₀ in our tests."], "values": {"filled_shells": {"C 2p": {"electrons_per_atom": 3.3, "centre_eV": null, "lower_mark_eV": null, "upper_mark_eV": -2.6}, "H 1s": {"electrons_per_atom": 0.7, "centre_eV": -5.27, "lower_mark_eV": -9.9, "upper_mark_eV": -2.5}, "P 3p": {"electrons_per_atom": 2.7, "centre_eV": null, "lower_mark_eV": null, "upper_mark_eV": -2.2}, "Se 4p": {"electrons_per_atom": 4.7, "centre_eV": -0.82, "lower_mark_eV": -4.2, "upper_mark_eV": -0.1}}, "shares_within_0.3_eV_of_the_valence_band_top_percent": {"Se 4p": 84, "C 2p": 10, "H 1s": 2, "P 3p": 1, "the rest": 4}, "shares_within_0.3_eV_of_the_conduction_band_bottom_percent": {"H 1s": 22, "Se 4p": 21, "P 3p": 15, "C 2p": 11, "the rest": 32}, "shares_of_the_highest_filled_state_percent": {"Se 4p": 79, "C 2p": 14, "H 1s": 3, "the rest": 3}, "shares_of_the_lowest_empty_state_percent": {"Se 4p": 23, "H 1s": 21, "P 3p": 15, "C 2p": 10, "the rest": 31}}, "structure": {"cell": {"a": 6.987, "b": 9.691, "c": 10.469, "alpha": 115.78, "beta": 102.02, "gamma": 92.23}, "sites": [["C", "2i", 0.0357, 0.4232, 0.2792], ["C", "2i", 0.0566, 0.5279, 0.8382], ["C", "2i", 0.0574, 0.7343, 0.7427], ["C", "2i", 0.2094, 0.957, 0.3454], ["C", "2i", 0.2286, 0.917, 0.4727], ["C", "2i", 0.2612, 0.8728, 0.0911], ["C", "2i", 0.2838, 0.549, 0.8837], ["C", "2i", 0.2853, 0.7671, 0.7844], ["C", "2i", 0.3004, 0.8458, 0.2266], ["C", "2i", 0.3526, 0.4874, 0.6298], ["C", "2i", 0.3818, 0.4516, 0.7611], ["C", "2i", 0.3842, 0.6598, 0.6674], ["H", "2i", 0.0045, 0.4049, 0.7992], ["H", "2i", 0.0016, 0.5904, 0.9357], ["H", "2i", 0.0026, 0.8273, 0.8257], ["H", "2i", 0.0055, 0.7452, 0.6416], ["H", "2i", 0.0325, 0.513, 0.3871], ["H", "2i", 0.0531, 0.9544, 0.2978], ["H", "2i", 0.1022, 0.8525, 0.0412], ["H", "2i", 0.1362, 0.807, 0.4384], ["H", "2i", 0.1923, 0.4184, 0.2805], ["H", "2i", 0.1842, 1.0055, 0.5652], ["H", "2i", 0.206, 0.434, 0.5572], ["H", "2i", 0.2404, 0.7264, 0.1958], ["H", "2i", 0.2814, 0.0758, 0.3846], ["H", "2i", 0.3145, 0.9925, 0.1182], ["H", "2i", 0.3264, 0.5149, 0.9713], ["H", "2i", 0.3276, 0.887, 0.8068], ["H", "2i", 0.3261, 0.3295, 0.7233], ["H", "2i", 0.3292, 0.6725, 0.5678], ["H", "2i", 0.3814, 0.9044, 0.5126], ["H", "2i", 0.46, 0.8579, 0.2704], ["H", "2i", 0.4559, 0.4294, 0.5655], ["H", "2i", 0.457, 0.2968, 0.295], ["H", "2i", 0.4596, 0.5325, 0.1897], ["P", "2i", 0.3835, 0.752, 0.9531], ["Se", "2i", 0.3026, 0.2, 0.9671]], "relaxed_in": "r²SCAN+rVV10", "starting_structure": "a measured one from the Crystallography Open Database"}, "ground_state": {"method": "r²SCAN+rVV10", "program": "our DFT code", "energy_above_hull_meV_per_atom": 41, "magnetic_order": "none"}, "notes_on_the_results": {"notes": ["Part of C 2p lies far down, among the s bands, which pull its lower mark down to −10.2 eV, and can pull its centre too, which comes out at −5.28 eV, so neither is given as a value.", "Part of P 3p lies far down, among the s bands, which pull its lower mark down to −13.0 eV, and can pull its centre too, which comes out at −5.95 eV, so neither is given as a value."]}, "run_times": {"this_property": ["Our DFT code, r²SCAN+rVV10 single point with density of states (74 atoms, 36 k-points, 336-point k-mesh for the density of states): 77 s on 16 vCPUs (AMD EPYC)."]}}